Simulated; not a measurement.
{"formula": "C8H8Cu2Mo4N4O13", "space_group": "P-1", "property": "spin–orbit splittings at the band edges", "method": {"name": "r²SCAN with spin–orbit coupling", "program": "dft", "known_error": "In our tests on 11 semiconductors with no atom heavier than tellurium, r²SCAN's split-off energies were typically 5% under the measured ones (in Carrier and Wei, arXiv:cond-mat/0403409), while its gaps are usually too narrow, and its spin splittings have had only one test against measurement (Sakano et al., arXiv:1205.3005)."}, "notes": ["The bands, and so the gap, were made self-consistent with spin–orbit coupling, with no atom moved.", "The crystal has an inversion, which with time reversal keeps every level twofold, so no band's spins are split.", "Coordinates of k are in the reciprocal axes of the conventional cell.", "The remaining notes are on the crystal's structure and ground state.", "r²SCAN binds monovalent Cu in oxides too weakly against divalent Cu and the metal, by about 0.1 eV for each Cu atom in our test against measurement. So it makes Cu₂O unstable against CuO and Cu, though the real one is stable.", "r²SCAN+rVV10 puts Cu's and Ag's filled d levels too high, so such a compound's gap is typically 0.8 to 1.5 eV too narrow, and can close."], "structure": {"cell": {"a": 9.705, "b": 9.683, "c": 10.557, "alpha": 89.72, "beta": 73.56, "gamma": 72.4}, "sites": [["Cu", "2i", 0.0114, 0.2259, 0.422], ["Cu", "2i", 0.0776, 0.029, 0.6434], ["Mo", "2i", 0.096, 0.1925, 0.9433], ["Mo", "2i", 0.0968, 0.4542, 0.7159], ["Mo", "2i", 0.1865, 0.4608, 0.0199], ["Mo", "2i", 0.2085, 0.7232, 0.7965], ["C", "2i", 0.2332, 0.8149, 0.2035], ["C", "2i", 0.2594, 0.6056, 0.3685], ["C", "2i", 0.3314, 0.0996, 0.2823], ["C", "2i", 0.362, 0.6936, 0.1653], ["C", "2i", 0.3742, 0.5843, 0.2496], ["C", "2i", 0.3826, 0.908, 0.4591], ["C", "2i", 0.4772, 0.0032, 0.2574], ["C", "2i", 0.4965, 0.0962, 0.6515], ["O", "2i", 0.0018, 0.6103, 0.9161], ["O", "2i", 0.021, 0.4175, 0.3544], ["O", "2i", 0.058, 0.6119, 0.1578], ["O", "2i", 0.0928, 0.8248, 0.7017], ["O", "2i", 0.0923, 0.8301, 0.9638], ["O", "2i", 0.1367, 0.0919, 0.7945], ["O", "2i", 0.1863, 0.3097, 0.6004], ["O", "2i", 0.2157, 0.0914, 0.0233], ["O", "2i", 0.2086, 0.3314, 0.8692], ["O", "2i", 0.2485, 0.5443, 0.6969], ["O", "2i", 0.289, 0.5693, 0.926], ["O", "2i", 0.308, 0.3529, 0.0939], ["O", "2i", 0.3713, 0.7656, 0.7453], ["N", "2i", 0.1258, 0.8302, 0.3186], ["N", "2i", 0.1407, 0.7259, 0.4031], ["N", "2i", 0.2191, 0.0979, 0.3888], ["N", "2i", 0.2446, 0.0022, 0.4788], ["H", "2i", 0.2128, 0.9036, 0.1411], ["H", "2i", 0.261, 0.5251, 0.4401], ["H", "2i", 0.3013, 0.1811, 0.2159], ["H", "2i", 0.3948, 0.8358, 0.5369], ["H", "2i", 0.3863, 0.1741, 0.6622], ["H", "2i", 0.4468, 0.6862, 0.0711], ["H", "2i", 0.4351, 0.9916, 0.8308], ["H", "2i", 0.4682, 0.4847, 0.2256]], "relaxed_in": "r²SCAN+rVV10", "starting_structure": "a measured one from the Crystallography Open Database"}, "values": {"r²SCAN_gap_without_the_coupling_eV": 0.92, "r²SCAN_gap_with_the_coupling_eV": 0.91, "valence_top_at": "zone-boundary point k = (0.5, 0.5, 0)", "conduction_bottom_at": "zone-boundary point k = (0.5, 0.5, 0)", "valence_spin_splitting_meV": 0, "valence_spin_splitting_coefficient_α_eV_Å": 0, "conduction_spin_splitting_meV": 0, "conduction_spin_splitting_coefficient_α_eV_Å": 0}, "ground_state": {"method": "r²SCAN+rVV10", "program": "dft", "energy_above_hull_meV_per_atom": 213, "magnetic_order": "none"}, "notes_on_the_results": {"notes": ["Without the coupling, neither edge is a threefold level that lies clear of the other bands, so no split-off energy is given."]}, "run_times": {"this_property": ["r²SCAN single point, 2 runs (78 atoms): 22 s (12 k-points) and 30 s (48 k-points) on 16 vCPUs (Intel Xeon).", "r²SCAN single point with band energies, 2 runs (78 atoms, 36 k-points): 55 s (bands at 23 k-points) and 2.1 min (bands at 125 k-points) on 16 vCPUs (Intel Xeon).", "r²SCAN+SOC single point with band energies (78 atoms, 18 k-points, with a search for the band edges over many further k-points): 98 s on 16 vCPUs (Intel Xeon).", "Together these used 89 vCPU-minutes."]}}